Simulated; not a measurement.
{"material": "amorphous SiO₂/largely crystalline HfO₂ with an oxide layer of 75% Dy and 25% Ta", "family": "dipole layers between amorphous silica and largely crystalline hafnia", "design": {"dopant": "Dy", "codopant": "Ta", "share": 25}, "added_cations_1e14_per_cm2": {"Dy": 5.44, "Ta": 1.81}, "method": "Learned potentials made this structure. NEP89 quenched the two films, and PET-MAD relaxed them, and then, with every mass set to 25 u, melted the middle of the stack at 5000 K, held it at 3200 K for 4.5 ps, cooled it to 1400 K in 9 ps and then to 100 K, and relaxed it. r²SCAN in our DFT code at 500 eV (PAW, Γ point, dipole correction) then relaxed it for up to 12 steps, towards 0.12 eV/Å. Atoms tagged 0 stayed where the potentials put them, and those tagged 2 moved as one body. The undoped stacks' and crystalline oxides' values were calculated beforehand in our DFT code, with the same PAW files. A threshold shift is the vacuum step of a blank, which is the same stack with a layer of HfO₂, less this stack's. The learned potential is poor for open 4f shells, so it melted Y in place of Dy, and only the DFT relaxation tells the two apart. There Dy is trivalent, with its 4f electrons held in the core, so their levels are left out of the gap.", "check_against_measurements": "This method missed its check: for six elements, differences between mean shifts were 0.32 V off, where 0.25 was allowed and predicting no change gives 0.44. That supports a large change's direction, and not its size. The other quantities are unchecked. Measured with Dy alone, in other stacks: about −0.25 V from a 1 nm cap, of which an unknown share reached the interface (Van Elshocht et al., Journal of Vacuum Science and Technology B 27, 209, 2009).", "limits": "There is no silicon channel, gate metal or fixed charge, and the layer was put at the interface by hand. The potentials have no explicit long-range electrostatics. PET-MAD's energies favour large dipoles more than r²SCAN's do, so it probably exaggerates differences between layers. The slab's free faces can set its gap. The melt's height is fixed by an assumed volume for each oxide, which the added thickness mostly repeats.", "note": "This is one small glass. Its step scatters from glass to glass by 0.6 to 1.2 V, depending on the layer, so only the mean of many is a prediction. A state's shares are as our DFT code divides it among the atoms, and another division would give other shares.", "caution": "Some of these results are doubtful; see the notes after them.", "zero_of_the_shifts": "The blank only adds HfO₂ to HfO₂, which should shift nothing, yet its vacuum step lies 0.26 ± 0.05 V from that of the stack with no layer, for an unknown cause. So the zero of these shifts is unsure by about that much, and those from the blank were mostly more negative than the measured ones.", "threshold_shift_of_all_cells_V": {"mean": -0.302, "standard_error": 0.072, "cells": 127, "mean_from_the_stack_with_no_layer": -0.039}, "r2SCAN": {"vacuum_step_hafnia_less_silica_eV": -2.421, "slab_gap_eV": 1.423, "highest_filled_state_shares": {"Si": 0.06, "O": 0.94, "Hf": 0.0, "Ta": 0.0, "Dy": 0.0}, "lowest_empty_state_shares": {"Si": 0.0, "O": 0.34, "Hf": 0.07, "Ta": 0.57, "Dy": 0.02}, "threshold_shift_V": 0.878, "largest_force_left_eV_per_angstrom": 0.039, "dopants": {"Dy": {"effective_coordination_number": 5.46, "oxygen_bond_angstrom": 2.277, "share_of_its_oxygens_on_Si": 0.23, "share_of_its_oxygens_on_Hf": 0.69}, "Ta": {"effective_coordination_number": 4.43, "oxygen_bond_angstrom": 1.911, "share_of_its_oxygens_on_Si": 0.12, "share_of_its_oxygens_on_Hf": 0.5}}, "Si_O_Si_bridges": 44, "oxygens_on_one_Si": 8, "O_O_bonds": 0}, "structure_from_the_learned_potentials": {"cell_angstrom": [10.5, 10.5, 29.0], "elements": "Si O Si Si Si O O O O Si O O Si O O O O O Si O O Si O O Si Si O Si O Si O O O O Si O O Si O Si O O O Si Si O Si Si Si O Si O O O Si O O O O O O O O Si O O O O O Si O O Hf O Hf O O O O O O Hf O O O Hf Hf O Hf O O Hf Hf Hf O O Hf O Hf O O Hf Hf Hf O Hf O O O Hf O O Hf Hf Hf O O O O O O Hf O O Hf O O O O O O O O O O Hf O O Hf Hf O O O O O Ta O Dy Ta O O O Dy O Dy O O O O O Dy O O Dy O Dy", "tags": "0000100111000100000111001101100111011011100001101100001110011011110010002212121222122121222221112111211221222211221221211221112222211111121111111111111111111111111111", "positions_angstrom": [[8.664, 9.329, 6.153], [10.185, 8.838, 6.092], [7.684, 6.596, 6.006], [7.259, 2.282, 8.432], [8.78, 8.58, 11.117], [2.057, 10.131, 6.074], [5.978, 1.662, 7.638], [2.458, 5.729, 11.223], [4.553, 6.753, 12.34], [2.768, 2.353, 8.999], [9.453, 3.037, 5.16], [3.985, 9.291, 7.55], [4.941, 5.082, 6.179], [10.402, 0.362, 9.051], [10.035, 4.465, 7.408], [1.264, 8.725, 8.138], [8.048, 9.364, 7.673], [1.68, 3.224, 8.206], [7.469, 8.053, 8.473], [4.272, 5.503, 15.381], [3.699, 7.385, 9.679], [1.087, 2.69, 13.466], [6.226, 5.941, 5.663], [8.746, 0.332, 5.543], [5.229, 4.33, 9.082], [3.932, 6.341, 10.92], [8.416, 2.32, 7.317], [7.619, 1.011, 11.195], [4.143, 3.158, 9.178], [5.539, 1.998, 6.093], [4.389, 0.881, 5.822], [10.375, 5.85, 12.124], [10.209, 8.478, 10.396], [7.778, 1.399, 9.661], [3.386, 0.126, 6.864], [2.389, 1.908, 10.517], [0.453, 4.827, 9.86], [2.026, 5.938, 6.027], [8.352, 10.098, 11.553], [5.025, 10.196, 11.548], [6.735, 3.719, 9.012], [6.88, 1.986, 5.17], [7.811, 8.13, 5.405], [4.512, 8.522, 8.851], [0.859, 4.606, 8.322], [8.216, 8.885, 15.704], [2.203, 0.637, 11.476], [1.22, 8.806, 6.516], [1.024, 5.037, 11.35], [5.032, 5.221, 10.417], [9.922, 4.499, 5.78], [8.8, 5.603, 5.384], [1.813, 5.718, 7.628], [5.887, 7.891, 8.332], [9.175, 6.229, 13.108], [1.317, 1.138, 12.814], [5.819, 9.25, 12.636], [4.932, 5.23, 7.783], [3.539, 5.602, 5.561], [1.782, 9.84, 10.647], [2.267, 2.718, 14.6], [0.9, 5.006, 5.263], [4.824, 9.613, 10.072], [0.621, 9.54, 9.458], [7.708, 8.022, 10.052], [0.028, 8.383, 17.335], [4.967, 3.49, 5.869], [1.839, 7.519, 5.774], [5.802, 3.673, 17.848], [8.409, 1.913, 5.746], [7.998, 6.759, 7.621], [3.024, 1.074, 8.107], [6.341, 5.32, 22.315], [7.453, 3.57, 22.024], [10.113, 10.491, 19.72], [10.174, 0.068, 21.827], [0.408, 5.727, 17.053], [7.784, 1.821, 23.838], [0.753, 5.068, 20.08], [4.975, 1.818, 23.79], [10.173, 3.563, 21.823], [3.677, 0.067, 23.413], [10.126, 3.018, 14.211], [2.205, 0.067, 22.021], [7.455, 0.072, 22.025], [4.844, 0.112, 19.767], [1.09, 1.817, 22.304], [6.101, 5.299, 20.016], [1.091, 8.817, 22.306], [2.533, 8.818, 23.836], [2.532, 1.82, 23.83], [8.929, 3.567, 23.411], [1.091, 5.316, 22.305], [10.01, 3.374, 19.818], [8.481, 4.033, 18.664], [8.635, 9.216, 20.027], [6.342, 8.822, 22.313], [8.183, 7.113, 18.134], [7.405, 8.902, 18.656], [2.648, 8.99, 16.27], [4.925, 0.07, 21.83], [4.468, 7.148, 19.697], [1.842, 5.258, 18.47], [8.928, 0.07, 23.413], [7.786, 5.318, 23.841], [2.136, 1.9, 18.311], [10.227, 1.818, 23.783], [4.976, 5.319, 23.789], [2.204, 7.067, 22.023], [6.339, 1.821, 22.314], [3.512, 5.345, 19.934], [7.664, 0.478, 14.401], [3.678, 7.066, 23.415], [3.675, 3.567, 23.413], [1.757, 8.814, 18.142], [10.172, 7.066, 21.823], [4.975, 8.817, 23.786], [3.256, 1.432, 16.699], [2.532, 5.317, 23.835], [6.216, 7.418, 14.806], [0.922, 1.835, 20.171], [8.931, 7.068, 23.414], [7.785, 8.824, 23.84], [8.895, 1.695, 19.813], [4.69, 3.67, 19.672], [0.974, 8.988, 20.079], [4.924, 7.068, 21.83], [10.227, 5.316, 23.78], [4.924, 3.568, 21.831], [2.204, 3.569, 22.018], [10.227, 8.813, 23.782], [0.62, 3.27, 18.02], [3.614, 9.078, 19.307], [6.038, 3.379, 14.421], [3.624, 1.764, 19.624], [9.406, 7.076, 16.439], [5.588, 7.071, 17.995], [7.453, 7.071, 22.03], [7.911, 2.88, 13.956], [7.079, 5.389, 18.102], [6.05, 1.956, 20.145], [5.995, 8.726, 20.16], [8.146, 5.258, 16.347], [2.841, 6.983, 18.109], [3.608, 0.172, 12.263], [8.979, 0.211, 15.873], [8.544, 7.629, 12.468], [4.317, 7.539, 16.194], [6.542, 9.241, 14.371], [8.138, 2.178, 12.195], [0.205, 0.272, 15.338], [8.04, 5.009, 13.32], [4.215, 3.412, 15.907], [1.237, 3.691, 12.229], [7.358, 1.929, 18.334], [5.087, 9.758, 15.289], [3.159, 3.793, 17.965], [9.789, 6.589, 14.552], [8.439, 2.15, 16.13], [1.054, 0.248, 18.1], [2.463, 0.286, 15.067], [6.01, 0.968, 11.485], [8.715, 0.016, 17.777], [9.896, 3.93, 16.313], [6.116, 0.018, 18.232], [5.756, 5.611, 13.67]]}, "structure_after_r2SCAN": {"cell_angstrom": [10.5, 10.5, 29.0], "elements": "Si O Si Si Si O O O O Si O O Si O O O O O Si O O Si O O Si Si O Si O Si O O O O Si O O Si O Si O O O Si Si O Si Si Si O Si O O O Si O O O O O O O O Si O O O O O Si O O Hf O Hf O O O O O O Hf O O O Hf Hf O Hf O O Hf Hf Hf O O Hf O Hf O O Hf Hf Hf O Hf O O O Hf O O Hf Hf Hf O O O O O O Hf O O Hf O O O O O O O O O O Hf O O Hf Hf O O O O O Ta O Dy Ta O O O Dy O Dy O O O O O Dy O O Dy O Dy", "tags": "0000100111000100000111001101100111011011100001101100001110011011110010002212121222122121222221112111211221222211221221211221112222211111121111111111111111111111111111", "positions_angstrom": [[8.664, 9.329, 6.153], [10.185, 8.838, 6.092], [7.684, 6.596, 6.006], [7.259, 2.282, 8.432], [8.828, 8.641, 11.067], [2.057, 10.131, 6.074], [5.978, 1.662, 7.638], [2.557, 5.697, 11.161], [4.588, 6.902, 12.255], [2.791, 2.365, 8.977], [9.453, 3.037, 5.16], [3.985, 9.291, 7.55], [4.941, 5.082, 6.179], [10.552, 0.466, 9.188], [10.035, 4.465, 7.408], [1.264, 8.725, 8.138], [8.048, 9.364, 7.673], [1.68, 3.224, 8.206], [7.469, 8.053, 8.473], [4.437, 5.655, 15.097], [3.683, 7.388, 9.632], [1.186, 2.756, 13.29], [6.226, 5.941, 5.663], [8.746, 0.332, 5.543], [5.256, 4.345, 9.082], [3.984, 6.382, 10.871], [8.416, 2.32, 7.317], [7.668, 1.04, 11.134], [4.15, 3.197, 9.183], [5.539, 1.998, 6.093], [4.389, 0.881, 5.822], [10.551, 6.0, 12.063], [10.249, 8.516, 10.367], [7.776, 1.311, 9.583], [3.386, 0.126, 6.864], [2.493, 1.892, 10.496], [0.424, 4.922, 9.818], [2.026, 5.938, 6.027], [8.392, 10.139, 11.549], [5.073, 10.243, 11.502], [6.753, 3.708, 9.046], [6.88, 1.986, 5.17], [7.811, 8.13, 5.405], [4.512, 8.522, 8.851], [0.859, 4.606, 8.322], [8.361, 9.081, 15.602], [2.251, 0.614, 11.405], [1.22, 8.806, 6.516], [1.09, 5.099, 11.256], [5.115, 5.268, 10.415], [9.922, 4.499, 5.78], [8.8, 5.603, 5.384], [1.813, 5.718, 7.628], [5.887, 7.891, 8.332], [9.328, 6.334, 13.016], [1.373, 1.174, 12.72], [5.905, 9.272, 12.52], [4.932, 5.23, 7.783], [3.539, 5.602, 5.561], [1.896, 9.762, 10.646], [2.418, 2.864, 14.352], [0.9, 5.006, 5.263], [4.83, 9.642, 10.047], [0.682, 9.585, 9.453], [7.731, 8.049, 10.05], [0.156, 8.668, 17.155], [4.967, 3.49, 5.869], [1.839, 7.519, 5.774], [5.993, 3.894, 17.544], [8.409, 1.913, 5.746], [7.998, 6.759, 7.621], [3.024, 1.074, 8.107], [6.557, 5.601, 21.969], [7.669, 3.851, 21.679], [10.321, 10.755, 19.39], [10.39, 0.349, 21.481], [0.572, 5.992, 16.837], [7.999, 2.102, 23.493], [0.977, 5.327, 19.757], [5.19, 2.099, 23.445], [10.389, 3.844, 21.477], [3.893, 0.348, 23.068], [10.258, 3.131, 14.04], [2.42, 0.348, 21.676], [7.67, 0.354, 21.679], [5.061, 0.367, 19.416], [1.305, 2.098, 21.958], [6.309, 5.534, 19.716], [1.307, 9.099, 21.96], [2.748, 9.1, 23.49], [2.748, 2.101, 23.484], [9.145, 3.849, 23.066], [1.307, 5.597, 21.959], [10.229, 3.639, 19.472], [8.704, 4.278, 18.301], [8.847, 9.479, 19.727], [6.558, 9.103, 21.967], [8.354, 7.318, 17.947], [7.649, 9.172, 18.336], [2.768, 9.155, 15.945], [5.141, 0.352, 21.485], [4.66, 7.408, 19.364], [2.06, 5.488, 18.154], [9.144, 0.351, 23.068], [8.001, 5.6, 23.495], [2.342, 2.139, 17.968], [10.442, 2.1, 23.437], [5.191, 5.6, 23.443], [2.419, 7.349, 21.677], [6.554, 2.102, 21.968], [3.723, 5.597, 19.601], [7.813, 0.612, 14.21], [3.893, 7.348, 23.069], [3.891, 3.849, 23.068], [1.952, 9.061, 17.835], [10.388, 7.348, 21.477], [5.191, 9.098, 23.44], [3.462, 1.598, 16.396], [2.748, 5.598, 23.489], [6.412, 7.537, 14.63], [1.146, 2.118, 19.828], [9.147, 7.349, 23.068], [8.001, 9.105, 23.494], [9.111, 1.974, 19.527], [4.886, 3.908, 19.346], [1.19, 9.269, 19.778], [5.14, 7.349, 21.484], [10.443, 5.597, 23.434], [5.14, 3.849, 21.485], [2.42, 3.85, 21.672], [10.443, 9.094, 23.436], [0.824, 3.518, 17.664], [3.824, 9.337, 18.965], [6.176, 3.527, 14.186], [3.832, 2.001, 19.282], [9.575, 7.318, 16.277], [5.738, 7.25, 17.658], [7.669, 7.352, 21.684], [8.049, 3.009, 13.759], [7.226, 5.623, 17.801], [6.253, 2.217, 19.822], [6.211, 8.987, 19.809], [8.26, 5.525, 16.073], [3.022, 7.232, 17.807], [3.662, 0.201, 12.269], [9.174, 0.421, 15.637], [8.622, 7.711, 12.44], [4.443, 7.694, 15.883], [6.717, 9.36, 14.204], [8.24, 2.268, 12.017], [0.391, 0.443, 15.106], [8.223, 5.102, 13.181], [4.387, 3.561, 15.59], [1.252, 3.696, 12.016], [7.578, 2.198, 18.038], [5.259, 9.875, 15.118], [3.368, 4.016, 17.649], [9.984, 6.667, 14.442], [8.59, 2.36, 15.868], [1.265, 0.49, 17.793], [2.684, 0.432, 14.739], [6.057, 1.025, 11.47], [8.948, 0.314, 17.538], [10.018, 4.224, 16.029], [6.35, 0.287, 17.905], [5.932, 5.762, 13.445]]}, "notes_on_the_results": {"known_limit": "Where our DFT code holds a lanthanide's 4f shell in the core, it uses pslibrary's PAW files with an added f projector. That projector was set by agreement with VASP, so a repeat in VASP isn't wholly independent. "}, "run_times": ["melt and quench of 2 cells with the learned potential PET-MAD, 64 runs (166 atoms): 2,088 to 6,981 s each on 4 vCPUs (AMD EPYC, Intel Xeon).", "r²SCAN relaxation in our DFT code, 127 runs (166 atoms): 126 to 1,321 s each on 16 vCPUs (AMD EPYC, Intel Xeon).", "HSE06 single point in our DFT code, 4 runs (166 atoms): 553 to 970 s each on 16 vCPUs (AMD EPYC, Intel Xeon)."]}